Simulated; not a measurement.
{"material": "amorphous Si₃₀Te₇₀ oxide", "nominal_atomic_percent": {"O": 66.67, "Si": 10.0, "Te": 23.33}, "how_its_cells_were_made": "The learned potential PET-MAD-S 1.6 cooled 6 melts of about 100 atoms (starting temperature 3200 to 3800 K) at 70 to 84 K/ps, with its pressure corrected to DFT's, to 45% of their starting temperature, and then to 300 K in a few ps. VASP, in r²SCAN+rVV10 without spin, then relaxed each glass's atoms and volume at 0 K. Springs kept the hot anions from pairing. So fast a quench leaves more disorder than a real glass has, and the composition may really crystallise or unmix.", "cell": "Number 3 of 6. One cell's values scatter about the glass's.", "atoms_in_the_cell": {"O": 68, "Si": 10, "Te": 24}, "structure": {"method": "A learned potential's quench, last relaxed in r²SCAN+rVV10 by our DFT code.", "cubic_cell_side_angstrom": 11.541, "positions_angstrom": {"O": [[9.36, 5.29, 4.47], [3.68, 5.49, 8.38], [5.66, 5.37, 0.23], [8.59, 1.21, 5.41], [6.2, 1.8, 10.82], [9.93, 11.47, 9.06], [7.51, 9.9, 2.88], [7.57, 1.27, 8.52], [5.23, 8.57, 4.25], [10.12, 4.47, 11.09], [10.69, 11.16, 6.41], [0.59, 8.62, 7.09], [5.47, 0.41, 1.55], [8.58, 7.32, 10.03], [2.92, 10.17, 8.74], [0.58, 3.13, 7.22], [3.64, 2.07, 0.58], [2.83, 7.31, 6.78], [11.07, 6.09, 6.54], [1.45, 2.05, 2.6], [10.19, 5.29, 2.0], [7.01, 1.7, 3.33], [8.24, 6.34, 6.62], [2.21, 0.61, 4.51], [7.65, 3.75, 6.63], [6.16, 4.1, 4.32], [9.62, 5.03, 8.53], [8.63, 9.2, 0.46], [4.5, 11.05, 4.13], [8.46, 3.32, 1.41], [4.24, 2.29, 3.56], [10.7, 1.9, 0.94], [8.1, 3.39, 9.94], [1.95, 10.61, 1.66], [10.48, 9.1, 10.07], [1.14, 4.16, 0.89], [10.74, 3.18, 3.54], [1.94, 6.56, 1.89], [3.31, 3.11, 7.52], [7.63, 8.08, 4.56], [6.52, 6.92, 2.56], [3.84, 1.44, 9.47], [7.88, 9.74, 9.51], [0.41, 5.51, 3.93], [8.05, 10.86, 7.09], [1.38, 8.41, 0.04], [5.75, 3.25, 8.63], [10.63, 2.67, 9.32], [2.9, 6.35, 4.38], [0.89, 0.89, 8.62], [5.65, 9.0, 1.78], [11.01, 0.27, 3.56], [2.28, 3.57, 5.06], [9.55, 8.57, 6.24], [4.52, 9.81, 6.43], [4.32, 4.91, 2.51], [8.45, 0.36, 1.07], [8.12, 5.8, 0.52], [7.05, 8.56, 7.21], [1.0, 6.62, 8.88], [5.8, 1.8, 6.0], [2.66, 9.17, 4.69], [5.71, 10.6, 8.55], [1.67, 3.27, 9.63], [0.05, 9.19, 4.36], [0.54, 11.1, 10.97], [6.16, 7.71, 11.17], [2.76, 6.24, 10.79]], "Si": [[7.14, 9.93, 8.1], [0.59, 2.46, 8.73], [6.57, 8.46, 3.29], [8.91, 8.86, 10.43], [9.21, 4.68, 0.88], [8.06, 7.88, 6.09], [10.56, 4.8, 3.51], [6.9, 2.39, 9.45], [4.22, 9.61, 4.87], [9.62, 3.9, 9.66]], "Te": [[5.13, 7.0, 1.22], [2.02, 4.32, 6.71], [2.24, 5.06, 3.19], [2.9, 7.15, 8.75], [9.42, 4.83, 6.4], [7.05, 6.14, 10.51], [10.97, 7.4, 7.92], [0.11, 10.67, 9.13], [1.03, 2.34, 0.71], [0.48, 9.85, 0.94], [6.9, 0.64, 4.84], [7.08, 10.35, 1.03], [4.66, 0.7, 11.34], [9.2, 1.69, 2.19], [3.4, 0.61, 2.97], [0.51, 1.62, 4.34], [5.5, 3.44, 2.63], [9.21, 0.84, 7.44], [3.74, 3.36, 9.43], [4.04, 11.17, 7.73], [10.11, 10.1, 4.93], [5.85, 3.71, 6.21], [1.59, 7.74, 5.33], [1.15, 6.41, 0.16]]}}, "density": {"method": "The volume that VASP's r²SCAN+rVV10 gave after the learned potential's quench.", "known_error": "It was 4% from the measured density (root mean square) in 45 oxide glasses and dense films.", "g_per_cm3": 4.79}, "thermal_conductivity": {"method": "Calculated by the harmonic theory of Allen and Feldman, in r²SCAN+rVV10 without spin, by our plane-wave PAW DFT code. That relaxed the cell's atoms again at its volume, to 0.003 eV/Å, and found its force constants by perturbation theory, at 500 eV and Γ. They were interpolated to 4×4×4 wavevectors, with the long-ranged forces of the Born charges. A mode's diffusivity sums its couplings to the others by the heat flux, and we gave that sum's delta function a Gaussian's standard deviation of 1 meV, which is four spacings of the lower half of the modes. The modes have Bose–Einstein statistics, and the structure is frozen at every temperature. Anharmonicity, the long free paths of sound waves, any electrons' heat and a film's interfaces are left out.", "known_error": "It usually reads low, and it failed its check on films. For about 55 bulk oxide glasses at room temperature, it gave a median 0.8 of the measured value, and 0.65 to 1.1 for eight in ten. About a quarter of those were measured as diffusivities, which we multiplied by our own heat capacities. For 19 oxide and nitride films the median was 0.8 too, but that range was 0.5 to 1.6, and it predicted the changes between one laboratory's films no better than assuming none. In–Zn and In–Ga–Zn oxides read 0.45 to 0.75, and no oxide of Hf or Zr could be checked. Other temperatures are nearly unchecked, and the cold values can be much lower still, as Si₃N₄'s was at 100 K.", "cautions": ["Some of these results are doubtful; see the notes after them."], "at_300_k_w_per_m_k": 0.539, "along_x_y_and_z_at_300_k_w_per_m_k": [0.554, 0.486, 0.578], "by_temperature_w_per_m_k": {"100 K": 0.309, "150 K": 0.399, "200 K": 0.462, "250 K": 0.506, "300 K": 0.539, "400 K": 0.582, "500 K": 0.607, "600 K": 0.622}, "notes_on_the_results": {"cautions": ["In this cell, some interpolated modes away from Γ are imaginary, and are left out."]}}, "dielectric_response": {"method": "Perturbation theory in r²SCAN+rVV10 by our DFT code, on a shifted 2×2×2 mesh, with the ions' part from the harmonic modes at Γ. One soft mode can dominate that part in a cell.", "known_error": "These weren't themselves checked against measurements. In 356 oxide cells both constants were a median 2% above those of a method in VASP, whose static constant erred by about 25% against measured oxides. That one was 1.6 to 1.8 times too high for five of nine films with much La or Zr, and only 0.4 to 0.6 of the four highest measured constants, those of Nb₂O₅, SrTa₂O₆, LaLuO₃ and a bismuth borate.", "electronic_dielectric_constant": 3.94, "static_dielectric_constant": 29.5, "mean_born_charges_e": {"O": -2.07, "Si": 3.68, "Te": 4.34}}, "run_times": ["r²SCAN+rVV10 relaxation, perturbation theory with a field and Allen–Feldman sums in our DFT code (102 atoms): 659 s on 16 vCPUs (AMD EPYC)."]}